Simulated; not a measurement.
{"material": "monolayer MoTe₂ on 1T-TaS₂", "family": "contacts to monolayer semiconductors", "design": {"channel": "MoTe2", "contact": "1T-TaS2", "face": null}, "system": "monolayer MoTe₂ on 1T-TaS₂", "channel": "MoTe₂", "contact": "1T-TaS₂", "contact_structure": "1T", "contact_face": "(0001)", "method": "One unstrained sheet on a slab of the contact, relaxed in r²SCAN+rVV10 by our DFT code, with 0.1 eV of Gaussian smearing, from a structure that the learned potential PET-MAD had chosen and relaxed. The free sheet's HSE06 band edges, with spin–orbit shifts from r²SCAN in VASP, are placed by the electrostatic potential at the sheet's innermost atoms. The values are the cells' weighted mean.", "check_against_measurements": {"summary": "Against published spectra of 18 monolayers on clean conductors (such as those of Bruix et al.), hole barriers were 0.20 eV off (root mean square, and 0.64 at worst), and the change from one channel to another 0.13 eV off, while three monolayer transistors' electron barriers (Xing et al. and Liu et al.) were 0.16 to 0.63 eV under the calculated ones. The change from one contact to another is much less sure: in those spectra it was 0.23 eV off, no better than predicting no change (0.20), and in devices, mostly of thicker flakes that were calculated as one sheet, it was 0.34 eV off against 0.42, a gain that rests on one laboratory's series, with only 5 of 14 large calculated changes measured at half their size or more. One more measured contact gave no result, as its relaxation didn't settle. A later comparison, with one spectrum each of MoSSe, WSSe, PtTe₂, phosphorene, arsenene and PbI₂ (such as that of Sakano et al.), was worse: their hole barriers were 0.38 eV off (0.73 for phosphorene), and a change of channel 0.41 eV, against 0.73 for predicting none. Beyond those, only the dichalcogenides of Mo and W, PtSe₂, InSe and GaSe were compared. The other properties, the metallic compounds and most of the other contacts weren't.", "properties": {"electron barrier": {"bar": "missed, with an error of 0.23 eV in a change of contact in spectra, against 0.20 for predicting no change, though it met the bar in devices and, over all the spectra, for a change of channel", "least_change_taken_as_resolved": "0.45 eV"}, "hole barrier": {"bar": "missed, with an error of 0.23 eV in a change of contact in spectra, against 0.20 for predicting no change, though it met the bar in devices and, over all the spectra, for a change of channel", "least_change_taken_as_resolved": "0.45 eV"}}, "failed": {"a barrier's change between two contacts, against spectra": "an error in a change of 0.23 eV, against a bar of 0.40 and 0.20 for predicting no change, though it beat that against devices"}}, "limits": "This is an ideal, clean and static contact to an undoped sheet, unlike a metal that is evaporated straight onto one. The free sheet's edges are moved rigidly, which leaves out the contact's screening of the gap and the mixing of their states. Barriers read from transistors can be far lower. Only Fe, Co and Ni have spin, and no charge density wave is looked for. The sheet can shift one thin slab's work function by up to about 0.3 eV.", "definitions": "The electron barrier is the sheet's conduction edge less the Fermi level, and the hole barrier the Fermi level less its valence edge. The spacing is between the two facing planes of atoms. The work of separation parts the two without letting either relax.", "free_sheet": {"lattice_A": [3.539, 3.539], "ionisation_energy_eV": 5.079, "electron_affinity_eV": 3.703}, "values": {"electron_barrier_eV": 1.158, "hole_barrier_eV": 0.218, "work_function_of_slab_underside_eV": 5.187, "vacuum_level_change_on_adding_sheet_eV": -0.322, "rigid_work_of_separation_J_per_m2": 0.319, "spacing_between_outer_planes_A": 3.475}, "cells": [{"contact_thickness": "2 layers", "contact_strains": [0.0001, 0.0001], "area_A2": 206.06, "weight": 1, "values": {"electron_barrier_eV": 1.158, "hole_barrier_eV": 0.218, "work_function_of_slab_underside_eV": 5.187, "vacuum_level_change_on_adding_sheet_eV": -0.322, "rigid_work_of_separation_J_per_m2": 0.319, "spacing_between_outer_planes_A": 3.475}, "largest_force_eV_per_A": 0.027, "structure_from_learned_potential": {"cell_A": [[-1.769, -15.323, 0.0], [12.386, -9.194, 0.0], [0.0, 0.0, 30.399]], "symbols": ["Mo", "Te", "Te", "Mo", "Te", "Te", "Mo", "Te", "Te", "Mo", "Te", "Te", "Mo", "Te", "Te", "Mo", "Te", "Te", "Mo", "Te", "Te", "Mo", "Te", "Te", "Mo", "Te", "Te", "Mo", "Te", "Te", "Mo", "Te", "Te", "Mo", "Te", "Te", "Mo", "Te", "Te", "Mo", "Te", "Te", "Mo", "Te", "Te", "Mo", "Te", "Te", "Mo", "Te", "Te", "Mo", "Te", "Te", "Mo", "Te", "Te", "S", "S", "S", "S", "S", "S", "S", "S", "S", "S", "S", "S", "S", "S", "S", "S", "S", "S", "S", "S", "S", "Ta", "Ta", "Ta", "Ta", "Ta", "Ta", "Ta", "Ta", "Ta", "Ta", "Ta", "Ta", "Ta", "Ta", "Ta", "Ta", "Ta", "Ta", "Ta", "Ta", "Ta", "S", "S", "S", "S", "S", "S", "S", "S", "S", "S", "S", "S", "S", "S", "S", "S", "S", "S", "S", "S", "S", "S", "S", "S", "S", "S", "S", "S", "S", "S", "S", "S", "S", "S", "S", "S", "S", "S", "S", "S", "S", "S", "Ta", "Ta", "Ta", "Ta", "Ta", "Ta", "Ta", "Ta", "Ta", "Ta", "Ta", "Ta", "Ta", "Ta", "Ta", "Ta", "Ta", "Ta", "Ta", "Ta", "Ta", "S", "S", "S", "S", "S", "S", "S", "S", "S", "S", "S", "S", "S", "S", "S", "S", "S", "S", "S", "S", "S"], "positions_A": [[14.181, -35.306, 21.602], [14.184, -33.26, 23.39], [14.182, -33.266, 19.805], [12.41, -32.236, 21.599], [12.416, -30.198, 23.397], [12.414, -30.191, 19.796], [10.647, -29.171, 21.606], [10.645, -27.128, 23.396], [10.639, -27.122, 19.808], [19.489, -38.371, 21.607], [19.488, -36.325, 23.396], [19.487, -36.333, 19.807], [17.717, -35.303, 21.6], [17.72, -33.259, 23.391], [17.726, -33.255, 19.799], [15.951, -32.234, 21.596], [15.953, -30.195, 23.39], [15.943, -30.187, 19.794], [14.179, -29.171, 21.601], [14.183, -27.13, 23.394], [14.182, -27.133, 19.797], [12.414, -26.103, 21.601], [12.412, -24.066, 23.396], [12.416, -24.063, 19.794], [10.644, -23.046, 21.6], [10.644, -21.002, 23.392], [10.648, -20.998, 19.809], [21.255, -35.299, 21.605], [21.26, -33.258, 23.397], [21.259, -33.261, 19.797], [19.491, -32.237, 21.601], [19.489, -30.195, 23.391], [19.491, -30.202, 19.793], [17.72, -29.173, 21.593], [17.722, -27.134, 23.391], [17.733, -27.125, 19.8], [15.952, -26.111, 21.598], [15.952, -24.068, 23.391], [15.947, -24.064, 19.808], [14.178, -23.041, 21.602], [14.183, -21.002, 23.398], [14.182, -21.001, 19.799], [12.416, -19.976, 21.603], [12.417, -17.938, 23.398], [12.412, -17.937, 19.796], [10.646, -16.918, 21.606], [10.647, -14.875, 23.398], [10.652, -14.875, 19.812], [21.256, -29.172, 21.599], [21.261, -27.134, 23.398], [21.259, -27.128, 19.801], [19.493, -26.106, 21.605], [19.489, -24.067, 23.399], [19.495, -24.067, 19.798], [17.723, -23.041, 21.599], [17.721, -21.003, 23.395], [17.72, -20.999, 19.794], [-0.026, -0.08, 16.221], [0.244, -3.388, 16.296], [0.466, -6.653, 16.238], [3.329, -4.839, 16.263], [0.741, -10.048, 16.125], [3.534, -8.129, 16.17], [6.357, -6.261, 16.299], [1.045, -13.455, 16.126], [3.854, -11.496, 16.167], [6.612, -9.624, 16.255], [9.344, -7.776, 16.266], [1.278, -16.819, 16.184], [4.114, -14.872, 16.204], [6.874, -12.988, 16.352], [9.59, -11.101, 16.361], [4.285, -18.279, 16.304], [7.043, -16.327, 16.26], [9.834, -14.406, 16.356], [7.327, -19.714, 16.24], [10.056, -17.772, 16.186], [10.342, -21.223, 16.149], [1.05, -1.782, 14.704], [1.434, -4.838, 14.738], [1.552, -8.106, 14.706], [4.55, -6.331, 14.703], [1.965, -11.634, 14.69], [4.805, -9.606, 14.721], [7.393, -7.809, 14.718], [2.282, -15.206, 14.72], [5.157, -13.127, 14.706], [7.746, -11.322, 14.738], [10.282, -9.495, 14.727], [2.449, -18.501, 14.689], [5.105, -16.641, 14.729], [7.992, -14.507, 14.74], [10.617, -12.661, 14.76], [5.35, -19.83, 14.699], [7.946, -17.908, 14.728], [10.822, -15.845, 14.729], [8.223, -21.38, 14.717], [11.026, -19.412, 14.733], [-0.934, -13.79, 14.701], [0.221, -15.245, 13.233], [2.234, -3.209, 13.144], [2.479, -6.512, 13.211], [5.257, -4.675, 13.089], [2.713, -9.852, 13.269], [5.506, -7.98, 13.122], [6.46, -21.453, 13.124], [3.014, -13.295, 13.278], [5.753, -11.337, 13.226], [8.47, -9.503, 13.194], [9.493, -22.96, 13.274], [3.23, -16.689, 13.13], [6.017, -14.768, 13.231], [8.779, -12.843, 13.142], [11.528, -10.952, 13.211], [6.202, -18.102, 13.11], [8.983, -16.208, 13.231], [11.812, -14.265, 13.247], [9.186, -19.568, 13.239], [-0.388, -8.433, 13.292], [-0.099, -11.84, 13.317], [0.0, 0.0, 10.028], [0.253, -3.357, 10.028], [0.505, -6.713, 10.028], [3.286, -4.816, 10.028], [0.758, -10.07, 10.028], [3.539, -8.172, 10.028], [6.319, -6.275, 10.028], [1.011, -13.426, 10.028], [3.792, -11.529, 10.028], [6.572, -9.632, 10.028], [9.352, -7.735, 10.028], [1.264, -16.783, 10.028], [4.044, -14.886, 10.028], [6.825, -12.988, 10.028], [9.605, -11.091, 10.028], [4.297, -18.242, 10.028], [7.078, -16.345, 10.028], [9.858, -14.448, 10.028], [7.33, -19.702, 10.028], [10.111, -17.804, 10.028], [10.364, -21.161, 10.028], [1.095, -1.605, 8.518], [1.348, -4.962, 8.518], [1.601, -8.318, 8.518], [4.381, -6.421, 8.518], [1.854, -11.675, 8.518], [4.634, -9.778, 8.518], [7.415, -7.881, 8.518], [2.106, -15.032, 8.518], [4.887, -13.134, 8.518], [7.667, -11.237, 8.518], [10.448, -9.34, 8.518], [2.359, -18.388, 8.518], [5.14, -16.491, 8.518], [7.92, -14.594, 8.518], [10.701, -12.696, 8.518], [5.392, -19.848, 8.518], [8.173, -17.95, 8.518], [10.953, -16.053, 8.518], [8.426, -21.307, 8.518], [11.206, -19.41, 8.518], [-0.927, -13.572, 8.518], [0.168, -15.178, 7.0], [2.191, -3.211, 7.0], [2.444, -6.567, 7.0], [5.224, -4.67, 7.0], [2.696, -9.924, 7.0], [5.477, -8.026, 7.0], [6.488, -21.453, 7.0], [2.949, -13.28, 7.0], [5.73, -11.383, 7.0], [8.51, -9.486, 7.0], [9.521, -22.912, 7.0], [3.202, -16.637, 7.0], [5.982, -14.74, 7.0], [8.763, -12.842, 7.0], [11.543, -10.945, 7.0], [6.235, -18.096, 7.0], [9.016, -16.199, 7.0], [11.796, -14.302, 7.0], [9.268, -19.556, 7.0], [-0.337, -8.464, 7.0], [-0.084, -11.821, 7.0]]}, "structure_after_dft": {"cell_A": [[-1.769, -15.323, 0.0], [12.386, -9.194, 0.0], [0.0, 0.0, 30.399]], "symbols": ["Mo", "Te", "Te", "Mo", "Te", "Te", "Mo", "Te", "Te", "Mo", "Te", "Te", "Mo", "Te", "Te", "Mo", "Te", "Te", "Mo", "Te", "Te", "Mo", "Te", "Te", "Mo", "Te", "Te", "Mo", "Te", "Te", "Mo", "Te", "Te", "Mo", "Te", "Te", "Mo", "Te", "Te", "Mo", "Te", "Te", "Mo", "Te", "Te", "Mo", "Te", "Te", "Mo", "Te", "Te", "Mo", "Te", "Te", "Mo", "Te", "Te", "S", "S", "S", "S", "S", "S", "S", "S", "S", "S", "S", "S", "S", "S", "S", "S", "S", "S", "S", "S", "S", "Ta", "Ta", "Ta", "Ta", "Ta", "Ta", "Ta", "Ta", "Ta", "Ta", "Ta", "Ta", "Ta", "Ta", "Ta", "Ta", "Ta", "Ta", "Ta", "Ta", "Ta", "S", "S", "S", "S", "S", "S", "S", "S", "S", "S", "S", "S", "S", "S", "S", "S", "S", "S", "S", "S", "S", "S", "S", "S", "S", "S", "S", "S", "S", "S", "S", "S", "S", "S", "S", "S", "S", "S", "S", "S", "S", "S", "Ta", "Ta", "Ta", "Ta", "Ta", "Ta", "Ta", "Ta", "Ta", "Ta", "Ta", "Ta", "Ta", "Ta", "Ta", "Ta", "Ta", "Ta", "Ta", "Ta", "Ta", "S", "S", "S", "S", "S", "S", "S", "S", "S", "S", "S", "S", "S", "S", "S", "S", "S", "S", "S", "S", "S"], "positions_A": [[14.186, -35.316, 21.463], [14.185, -33.263, 23.25], [14.187, -33.271, 19.676], [12.411, -32.238, 21.458], [12.418, -30.2, 23.262], [12.419, -30.194, 19.664], [10.656, -29.174, 21.466], [10.652, -27.126, 23.255], [10.643, -27.122, 19.68], [19.495, -38.376, 21.472], [19.491, -36.326, 23.263], [19.487, -36.337, 19.685], [17.72, -35.302, 21.466], [17.726, -33.256, 23.258], [17.733, -33.252, 19.676], [15.958, -32.234, 21.461], [15.956, -30.194, 23.257], [15.946, -30.19, 19.669], [14.182, -29.175, 21.466], [14.188, -27.131, 23.258], [14.192, -27.142, 19.663], [12.426, -26.105, 21.458], [12.418, -24.067, 23.256], [12.421, -24.068, 19.651], [10.65, -23.057, 21.456], [10.651, -21.004, 23.245], [10.653, -20.999, 19.679], [21.257, -35.3, 21.468], [21.269, -33.26, 23.262], [21.263, -33.266, 19.662], [19.504, -32.239, 21.466], [19.494, -30.196, 23.259], [19.495, -30.207, 19.662], [17.728, -29.178, 21.457], [17.728, -27.135, 23.257], [17.743, -27.128, 19.674], [15.958, -26.12, 21.461], [15.953, -24.067, 23.248], [15.95, -24.068, 19.684], [14.176, -23.038, 21.459], [14.186, -21.003, 23.26], [14.189, -21.0, 19.654], [12.43, -19.974, 21.459], [12.422, -17.94, 23.26], [12.414, -17.935, 19.657], [10.649, -16.927, 21.466], [10.655, -14.879, 23.261], [10.656, -14.88, 19.686], [21.256, -29.173, 21.46], [21.265, -27.136, 23.263], [21.258, -27.13, 19.667], [19.501, -26.104, 21.47], [19.493, -24.066, 23.268], [19.501, -24.066, 19.669], [17.733, -23.042, 21.462], [17.725, -21.003, 23.261], [17.729, -21.001, 19.663], [-0.002, -0.063, 16.156], [0.229, -3.403, 16.217], [0.465, -6.663, 16.224], [3.314, -4.831, 16.258], [0.754, -10.049, 16.096], [3.569, -8.132, 16.105], [6.36, -6.256, 16.245], [1.056, -13.428, 16.112], [3.855, -11.496, 16.139], [6.63, -9.625, 16.225], [9.335, -7.768, 16.241], [1.27, -16.832, 16.176], [4.082, -14.863, 16.181], [6.881, -12.981, 16.289], [9.601, -11.085, 16.302], [4.261, -18.236, 16.28], [7.036, -16.308, 16.193], [9.84, -14.391, 16.272], [7.301, -19.698, 16.168], [10.062, -17.774, 16.115], [10.339, -21.208, 16.1], [1.101, -1.794, 14.669], [1.441, -4.902, 14.694], [1.562, -8.101, 14.683], [4.535, -6.29, 14.671], [2.01, -11.542, 14.626], [4.83, -9.673, 14.663], [7.376, -7.859, 14.679], [2.219, -15.191, 14.686], [5.126, -13.176, 14.665], [7.719, -11.3, 14.689], [10.287, -9.45, 14.665], [2.417, -18.509, 14.668], [5.058, -16.575, 14.682], [8.009, -14.529, 14.682], [10.619, -12.589, 14.695], [5.266, -19.77, 14.687], [7.952, -17.891, 14.671], [10.868, -15.85, 14.661], [8.237, -21.414, 14.664], [11.037, -19.427, 14.673], [-0.836, -13.77, 14.679], [0.21, -15.24, 13.152], [2.232, -3.226, 13.098], [2.476, -6.517, 13.146], [5.236, -4.657, 13.027], [2.73, -9.845, 13.172], [5.48, -7.974, 13.092], [6.425, -21.442, 13.13], [2.998, -13.295, 13.246], [5.754, -11.379, 13.152], [8.462, -9.496, 13.133], [9.51, -22.936, 13.236], [3.212, -16.684, 13.093], [6.022, -14.782, 13.167], [8.775, -12.836, 13.102], [11.545, -10.929, 13.152], [6.181, -18.107, 13.078], [9.0, -16.206, 13.158], [11.804, -14.239, 13.184], [9.198, -19.566, 13.182], [-0.361, -8.431, 13.232], [-0.075, -11.828, 13.251], [0.0, 0.0, 10.208], [0.253, -3.357, 10.208], [0.505, -6.713, 10.208], [3.286, -4.816, 10.208], [0.758, -10.07, 10.208], [3.539, -8.172, 10.208], [6.319, -6.275, 10.208], [1.011, -13.426, 10.208], [3.792, -11.529, 10.208], [6.572, -9.632, 10.208], [9.352, -7.735, 10.208], [1.264, -16.783, 10.208], [4.044, -14.886, 10.208], [6.825, -12.988, 10.208], [9.605, -11.091, 10.208], [4.297, -18.242, 10.208], [7.078, -16.345, 10.208], [9.858, -14.448, 10.208], [7.33, -19.702, 10.208], [10.111, -17.804, 10.208], [10.364, -21.161, 10.208], [1.095, -1.605, 8.692], [1.348, -4.962, 8.692], [1.601, -8.318, 8.692], [4.381, -6.421, 8.692], [1.854, -11.675, 8.692], [4.634, -9.778, 8.692], [7.415, -7.881, 8.692], [2.106, -15.032, 8.692], [4.887, -13.134, 8.692], [7.667, -11.237, 8.692], [10.448, -9.34, 8.692], [2.359, -18.388, 8.692], [5.14, -16.491, 8.692], [7.92, -14.594, 8.692], [10.701, -12.696, 8.692], [5.392, -19.848, 8.692], [8.173, -17.95, 8.692], [10.953, -16.053, 8.692], [8.426, -21.307, 8.692], [11.206, -19.41, 8.692], [-0.927, -13.572, 8.692], [0.168, -15.178, 7.17], [2.191, -3.211, 7.17], [2.444, -6.567, 7.17], [5.224, -4.67, 7.17], [2.696, -9.924, 7.17], [5.477, -8.026, 7.17], [6.488, -21.453, 7.17], [2.949, -13.28, 7.17], [5.73, -11.383, 7.17], [8.51, -9.486, 7.17], [9.521, -22.912, 7.17], [3.202, -16.637, 7.17], [5.982, -14.74, 7.17], [8.763, -12.842, 7.17], [11.543, -10.945, 7.17], [6.235, -18.096, 7.17], [9.016, -16.199, 7.17], [11.796, -14.302, 7.17], [9.268, -19.556, 7.17], [-0.337, -8.464, 7.17], [-0.084, -11.821, 7.17]]}}], "notes_on_the_results": {"notes": ["the contact's top layer has distorted, by up to 0.24 Å, as in a charge density wave that fits this cell or by the sheet's pull, while the slab's bottom was held flat, so the barriers and the step in the vacuum level include any change that this makes in the contact"]}, "run_times": ["starting structure from the learned potential PET-MAD (183 atoms): 119 s on 16 vCPUs (AMD EPYC).", "r²SCAN+rVV10 relaxation in our DFT code (183 atoms): 4,048 s on 60 vCPUs (Intel Xeon).", "r²SCAN+rVV10 single point in our DFT code (183 atoms): 1,042 s on 60 vCPUs (AMD EPYC).", "r²SCAN+rVV10 single points on the whole and its two parts in our DFT code (183 atoms): 783 s on 60 vCPUs (Intel Xeon)."]}